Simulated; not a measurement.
{"formula": "Ag2MnCr2Se6", "space_group": "C2/m", "property": "refractive index and optical absorption", "method": {"name": "r²SCAN by independent particles, moved to HSE06's gap, without excitons, local fields, phonons or spin–orbit coupling", "program": "dft", "known_error": "We have no test on magnets, and in our tests on 54 other crystals with direct gaps over 1.2 eV, it missed the refractive index measured below the gap by 3% on average."}, "notes": ["In a magnet one shift for all transitions is crude, and those within an ion's own shell, which colour many such crystals, are missing.", "HSE06 can open a false gap in a magnetic chalcogenide, pnictide or intermetallic compound of V, Cr, Fe, Co or Ni that is really a metal, or make a real gap far too wide: in one of our tests three times the measured one.", "The onsets share the error of HSE06's gap. In our tests on 44 magnetic insulators of 3d metals, HSE06 missed the measured gap, mostly an edge of absorption, by 0.7 eV on average, and was usually too wide.", "The remaining notes are on the crystal's structure and ground state.", "r²SCAN can choose the wrong magnetic order, or give one to a crystal that really has none."], "caution": "The crystal's structure or ground state is in some doubt; see the notes after the results.", "structure": {"cell": {"a": 6.359, "b": 11.011, "c": 6.921, "beta": 77.66}, "sites": [["Ag", "4g", 0, 0.1407, 0], ["Mn", "2c", 0, 0, 0.5], ["Cr", "4h", 0, 0.3322, 0.5], ["Se", "4i", 0.2812, 0, 0.7033], ["Se", "8j", 0.2113, 0.1667, 0.2934]], "relaxed_in": "r²SCAN", "starting_structure": "a calculated one from the Alexandria database"}, "values": {"refractive_index_at_long_wavelengths": 4.03, "electronic_permittivity": 16.2, "refractive_index_at_589_nm": 3.7, "refractive_index_at_589_nm_by_polarisation": {"at 8° from a": 3.68, "along b": 3.6, "nearly perpendicular to the ab plane": 3.88}, "birefringence_at_long_wavelengths": 0.753, "birefringence_at_589_nm": 0.279, "abbe_number": null, "onset_of_direct_absorption_at_1_per_μm_eV": 0.57, "onset_above_band_gap_eV": 0.3, "onset_of_direct_absorption_at_10_per_μm_eV": 0.98, "direct_absorption_at_589_nm_per_μm": 35, "efficiency_of_an_ideal_solar_cell_0.5_μm_thick_by_direct_absorption_percent": 3.7}, "ground_state": {"method": "r²SCAN", "program": "dft", "energy_above_hull_meV_per_atom": 31, "magnetic_order": "antiferromagnetic"}, "notes_on_the_results": {"notes": ["Every transition is moved up by 0.15 eV, which makes the least direct gap 0.46 eV, as in HSE06. The band gap in HSE06 is 0.28 eV, and without phonons nothing is absorbed between the two.", "The transition across r²SCAN's least direct gap is weak: its Kane energy 2|p|²/m is 0.04 eV, as a mean over polarisations. The first transition at that point whose mean Kane energy is 1 eV or more lies 1.29 eV higher.", "Some polarisation reaches 1 per μm at 0.54 eV, and at 0.84 eV all of them do, a spread of 0.30 eV. The first polarisation lies along b and the last along c, 90° apart.", "Up to 7 eV, the mean ε₂, smoothed, has peaks of 11 at 1.6 eV and 12 at 2.4 eV.", "Light of 589 nm lies above the direct gap, so the index there is the real part of a complex one, which we haven't tested and which can change fast with the wavelength. The mean index doesn't rise from 656 nm to 486, where it is 3.46 and 3.01, so it has no Abbe number.", "Sunlight (AM1.5G) offers 69.0 mA/cm² above the band gap of 0.28 eV, of which a film 500 nm thick on a mirror, with no reflection at its front, absorbs 64.1 by direct transitions. With only the radiative loss of a perfect absorber with that gap, a film's efficiency would be 3.7%.", "The remaining notes are on the crystal's structure and ground state.", "The crystal's relaxation moved far from the starting structure.", "Calculated moments can open a gap as narrow as this crystal's in one that is really a metal, as r²SCAN's do in TaSe₂, though a real gap may also be wider."]}, "run_times": {"this_property": ["HSE06 single point with band energies, 2 runs (22 atoms, 24 k-points, bands at 5 k-points, spin-polarised): 96 s to 1.8 min each on 32 vCPUs (AMD EPYC).", "PBEsol+U single point, 6 runs (22 atoms, 9 k-points, spin-polarised): 20 to 35 s each on 4 vCPUs (AMD EPYC), summing to 2.8 min.", "PBEsol+U search for the lowest filling of the orbitals (22 atoms, 9 k-points, spin-polarised, light settings): 54 s on 4 vCPUs (AMD EPYC).", "HSE06 single point with band energies (22 atoms, 24 k-points, bands at 5 k-points, spin-polarised): 10 min on 32 vCPUs (AMD EPYC).", "r²SCAN single point with independent-particle optics, 2 runs (22 atoms, 189 k-points, spin-polarised): 93 s (1 k-point for the optics, 57 empty bands) and 91 min (120 empty bands) on 16 vCPUs (AMD EPYC).", "Together these used 32 vCPU-hours."]}}